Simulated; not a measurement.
{"formula": "Ag6ZnIn", "space_group": "P4/mmm", "property": "electric field gradients and quadrupole couplings", "method": {"name": "r²SCAN", "program": "dft", "known_error": "In our tests on 74 crystals, 83 quadrupole couplings of various elements lay typically 10% from the measured ones, and within 25% four times in five, though small ones can be far off."}, "notes": ["The gradients are for atoms at rest. Vzz is the tensor's principal value of largest size. A coupling is the size of eQVzz/h, for the isotope's tabulated quadrupole moment Q (Stone, IAEA, INDC(NDS)-0833, 2021). A site's number counts its element's sites in the structure's order.", "Spin–orbit coupling is left out, which can move the gradients at and beside In. In our tests it moved some heavy elements' by next to nothing, and Bi's in Bi₂Se₃ by over half."], "caution": "Some of these results are doubtful; see the notes after them.", "structure": {"cell": {"a": 5.835, "c": 4.095}, "sites": [["Ag", "2e", 0, 0.5, 0.5], ["Ag", "4j", 0.2427, 0.2427, 0], ["Zn", "1b", 0, 0, 0.5], ["In", "1d", 0.5, 0.5, 0.5]], "relaxed_in": "r²SCAN", "starting_structure": "a calculated one from the Alexandria database"}, "values": {"sites": {"Ag1": {"Vzz_1e21_V_per_m2": -3.16, "asymmetry": 0.32}, "Ag2": {"Vzz_1e21_V_per_m2": -3.09, "asymmetry": 0.07}, "Zn": {"Vzz_1e21_V_per_m2": -1.19, "asymmetry": 0.0, "isotope": "67Zn", "quadrupole_coupling_size_MHz": 3.52, "highest_NQR_line_MHz": 1.06}, "In": {"Vzz_1e21_V_per_m2": 2.98, "asymmetry": 0.0, "Vzz_axis": "along c", "isotope": "115In", "quadrupole_coupling_size_MHz": 55.7, "highest_NQR_line_MHz": 9.28}}}, "ground_state": {"method": "r²SCAN", "program": "dft", "energy_above_hull_meV_per_atom": 18, "magnetic_order": "none"}, "notes_on_the_results": {"notes": ["By Löwdin's projections, In's p orbital along the axis of Vzz holds 0.87 electrons, and the two across it 0.98 each on average. These counts move charge from anions to cations, so they compare only between sites with like neighbours, and to about 0.03 electron. In our tests an imbalance of under 0.2 electron followed the gradient poorly.", "At Ag1, Ag2 and Zn, a coarser mesh of k-points may change the gradient by up to a quarter, or by 0.04 × 10²¹ V/m² where it is small.", "The remaining notes are on the crystal's structure and ground state.", "The crystal's relaxation began in space group Amm2 with 8 atoms in the primitive cell, and ended within 0.03 Å of the higher symmetry of space group P4/mmm."]}, "run_times": {"this_property": ["r²SCAN single point with electric field gradients, 2 runs (8 atoms): 18 s (1,280 k-points) and 29 s (2,744 k-points) on 16 vCPUs (AMD EPYC).", "r²SCAN single point (8 atoms, 600 k-points): 39 s on 4 vCPUs (AMD EPYC).", "Together these used 15 vCPU-minutes."]}}